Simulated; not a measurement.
{"formula": "B3N3H3F3", "space_group": "R-3c", "property": "relaxed structure and formation energy", "method": {"name": "r²SCAN+rVV10", "program": "dft", "known_error": "On molecular and organic crystals with hydrogen in our tests, none with a Hubbard U, it put 14 formation energies 0.1 eV per atom below their measured enthalpies, and made volumes 5% too small, on average. Its competing phases and elements may have used any of our builds. Put on one zero, their energies agreed within 0.13 meV per atom in nine of ten, but about one magnetic run in fifty ended in another state."}, "notes": ["A learned potential took the relaxation's first steps, and DFT finished it. No distortion of lower symmetry was looked for, except any that an order of spins or orbitals brings, so the crystal may be unstable against one.", "The hull is built from a list of measured and predicted phases of these elements, in the same method. Most of those were relaxed by a learned potential and then loosely by DFT, which in a few left the potential's cell as it was.", "The formation energy leaves out zero-point energy, which matters with so much hydrogen, and in our tests those of compounds rich in N–H bonds lay 0.06 to 0.19 eV per atom below their measured enthalpies.", "The cohesive energy is relative to free atoms, and not to free molecules.", "Our list of phases has no other structure of this formula, so none was compared.", "In a crystal of molecules, the gap in r²SCAN+rVV10 was typically 35 to 45% narrower than by G₀W₀ in our tests."], "values": {"formation_energy_eV_per_atom": -1.622, "energy_above_hull_meV_per_atom": 101, "cohesive_energy_eV_per_atom": 5.2, "band_gap_eV": 5.93, "gap_is_direct": false, "least_direct_gap_eV": 5.95, "density_g_per_cm3": 1.87, "volume_Å3_per_atom": 9.96, "magnetic_order": "none", "dimensions_of_bonding": 0, "is_polar": false, "nearest_neighbours_Å": {"N–H": 1.01, "B–F": 1.35}, "neighbours": {"B": "1 F at 1.35 Å and 2 N at 1.42 Å", "N": "1 H at 1.01 Å and 2 B at 1.42 Å (B–N–B 120°)", "H": "1 N at 1.01 Å, facing 2 F at 2.29 Å (N–H···F 143°)", "F": "1 B at 1.35 Å"}, "lowest_mixture_of_other_formulas": [{"formula": "BNH3F3", "space_group": "Pbca", "share_of_atoms": 0.667, "formation_energy_eV_per_atom": -1.88, "structure_is_from": "the Materials Project"}, {"formula": "BN", "space_group": "P6_3/mmc", "share_of_atoms": 0.333, "formation_energy_eV_per_atom": -1.409, "structure_is_from": "the Materials Project"}], "energy_above_that_mixture_meV_per_atom": 101}, "structure": {"cell": {"a": 11.28, "c": 6.506}, "sites": [["B", "18e", 0.1264, 0, 0.25], ["N", "18e", 0.8741, 0, 0.25], ["H", "18e", 0.7845, 0, 0.25], ["F", "18e", 0.2457, 0, 0.25]], "relaxed_in": "r²SCAN+rVV10", "before_relaxation": {"source": "a calculated one from the Materials Cloud three-dimensional crystals database, as copied in the data set Massive Atomic Diversity", "space_group": "R-3c", "cell": {"a": 11.33, "c": 7.091}, "sites": [["B", "18e", 0.126, 0, 0.25], ["N", "18e", 0.8745, 0, 0.25], ["H", "18e", 0.7844, 0, 0.25], ["F", "18e", 0.2457, 0, 0.25]]}}, "notes_on_the_results": {"notes": ["Through its 2 N and 1 F, B shares corners with 2 B (B–N–B 120°).", "The strongest bonds, judged by their lengths, form separate B₃N₃H₃F₃ groups, and the shortest contact between those is H–F at 2.29 Å. Between atoms other than H it is F–F at 2.76 Å.", "The formation energy is relative to α-rhombohedral B, N₂ molecules, H₂ molecules and F₂ molecules.", "No moments survive from a start with parallel spins.", "The band gap is indirect, from the zone-boundary point k = (0.5, 0.5, 0) to Γ. The least direct gap lies at Γ. Here k is in the reciprocal axes of the conventional cell."]}, "run_times": {"relaxation_and_ground_state": ["The learned potential PET-MAD, first guess at the structure, which DFT may not use (24 atoms): 22 s on 4 vCPUs (AMD EPYC).", "r²SCAN+rVV10 single point (24 atoms, 32 k-points, spin-polarised): 10 s on 4 vCPUs (Intel Xeon).", "r²SCAN+rVV10 relaxation, 2 runs (24 atoms): 7 s (32 k-points, 8 steps) and 9 s (6×6×6 k-mesh, 2 steps) on 16 vCPUs (AMD EPYC).", "r²SCAN+rVV10 single point with band energies, 2 runs (24 atoms, 54 k-points): 4 s (bands at 38 k-points) and 5 s (bands at 28 k-points) on 16 vCPUs (AMD EPYC).", "Together these used 8.8 vCPU-minutes."]}}